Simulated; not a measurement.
{"material": "SrNiSi3", "space_group": "I4mm (107)", "method": "Plane-wave PAW DFT in our DFT code, on a perfect, fully ordered crystal, which may really be disordered, or stable only at another pressure or temperature. The main method, r²SCAN, relaxed it at 0 K within its space group, and searched its primitive cell for a lower electronic or magnetic state. Its Fermi surface is in r²SCAN, PBEsol, LAK (the meta-GGA of Lebeda, Aschebrock and Kümmel), HSE06 and r²SCAN with spin–orbit coupling, all from that structure and any moments, with no further search. Spin–orbit coupling is left out unless it's named. The interpolated bands were cut into sheets at a row of energies, for a thermal mean at 295 K, and Chambers's formula was summed over the electrons' semiclassical orbits on them, without magnetic breakdown. Except in any section on phonons, the scattering isn't calculated. Every state is assumed to have either the same mean free path λ or the same relaxation time, whose size then cancels from the weak-field Hall coefficient.", "definitions": "The Hall tensor R is that of E = (R B) × J, and is negative for electrons. Its mean is a third of its trace. The Hall density is 1/|eR|, from that mean, and counts the carriers only for a single round pocket. ρλ is the resistivity times an equal path, and its mean is that of the mean conductivity. The Hall mobility is the size of the mean R over the mean resistivity, so in an anisotropic metal it mixes directions. It's left out where the anisotropy is extreme, or puts it above the mobility for every choice of axes. The ballistic conductance is per area of the named plane. x lies along a, y in the plane of a and b, and z at right angles to both.", "tests": "Our tests, as shares of a Hall tensor's largest component (or of 0.5e-10 m³/C, if that is more), for assumed scattering: in the main method, finer meshes and sheets moved about 4,000 metals' tensors at 0 K by a median 0.3%, about one in 100 by over 10%, and the worst by 56%. Our own sum over the triangles stands in for the orbits where the usual sheets failed, where ρλ differs over tenfold between directions, or where the tensors at 0 and 295 K lie very far apart. In PBEsol, VASP with BoltzTraP2 repeated 131 cells of up to 8 atoms within a median 2.5% for equal paths and 5% for equal times, though a tenth were over about 20% off, and the worst 73%. The finer settings moved the mean transverse magnetoresistance at 100 T nm by a median 0.3% of itself and up to 20%, where it's over 0.001%. HSE06's k-mesh is twice as coarse as the others', and neither it nor the phonons' meshes were tested.", "lab_check": "Our Hall coefficients missed their lab check, which was fixed beforehand for equal paths. In 15 nonmagnetic compounds at room temperature, two of them silicides and none an aluminide, the main method's differed from the measured ones by a median 59%, with one sign wrong, and 5 of 14 elements' signs were wrong too. For equal times the compounds' differed by 57%, with no sign wrong. With the phonons' own scattering they differed by 39%, with no sign wrong, in the 14 that gave a value. Most of the measurements are of films or were read off figures, and three doubtful ones were left out. Other studies of three of our worst misses, which we looked for only afterwards, differ from those used by up to tenfold and lie nearer to ours, so these figures may overstate our errors up to twofold.", "doubts": ["Some of these results are doubtful; see the notes after them."], "with_the_phonons'_scattering": "Its phonons weren't calculated, so its stability is unchecked too.", "Hall_coefficient_at_295_K_for_assumed_scattering_1e-10_m3_C": {"r²SCAN": {"equal_mean_free_paths": {"field along a": 0.585, "field along c": 2.19, "mean": 1.12}, "equal_relaxation_times": {"field along a": 2.16, "field along c": 2.5, "mean": 2.27}}, "PBEsol": {"equal_mean_free_paths": {"field along a": 0.79, "field along c": 2.6, "mean": 1.39}, "equal_relaxation_times": {"field along a": 2.29, "field along c": 2.6, "mean": 2.4}}, "LAK": {"equal_mean_free_paths": {"field along a": 0.617, "field along c": 1.77, "mean": 1.0}, "equal_relaxation_times": {"field along a": 2.12, "field along c": 2.35, "mean": 2.19}}, "HSE06": {"equal_mean_free_paths": {"field along a": 0.35, "field along c": 1.94, "mean": 0.881}, "equal_relaxation_times": {"field along a": 2.02, "field along c": 2.23, "mean": 2.09}}, "r²SCAN with spin–orbit coupling": {"equal_mean_free_paths": {"field along a": 0.631, "field along c": 2.13, "mean": 1.13}, "equal_relaxation_times": {"field along a": 2.23, "field along c": 2.48, "mean": 2.32}}}, "its_mean_for_equal_paths": {"sign": "All 5 methods with a value have it positive, though they share that assumption.", "range_across_methods_1e-10_m3_C": 0.509, "as_percent_of_their_mean_size": 46.0}, "from_that_mean": {"r²SCAN": {"sign": "as of holes", "Hall_density_1e22_per_cm3": 5.56, "Hall_density_per_atom": 0.947, "Hall_mobility_for_each_nm_of_path_cm2_V_s": 0.734}, "PBEsol": {"sign": "as of holes", "Hall_density_1e22_per_cm3": 4.48, "Hall_density_per_atom": 0.763, "Hall_mobility_for_each_nm_of_path_cm2_V_s": 0.937}, "LAK": {"sign": "as of holes", "Hall_density_1e22_per_cm3": 6.23, "Hall_density_per_atom": 1.06, "Hall_mobility_for_each_nm_of_path_cm2_V_s": 0.642}, "HSE06": {"sign": "as of holes", "Hall_density_1e22_per_cm3": 7.08, "Hall_density_per_atom": 1.21, "Hall_mobility_for_each_nm_of_path_cm2_V_s": 0.576}, "r²SCAN with spin–orbit coupling": {"sign": "as of holes", "Hall_density_1e22_per_cm3": 5.52, "Hall_density_per_atom": 0.939, "Hall_mobility_for_each_nm_of_path_cm2_V_s": 0.737}}, "by_band_in_r²SCAN_for_equal_paths": {"about": "The bands near the Fermi level, upwards in energy, but for those with next to no part. Two that a screw axis sticks together on a face of the zone count as one.", "bands": [{"percent_of_the_conductivity": 10.2, "part_of_the_mean_Hall_coefficient_1e-10_m3_C": 1.45}, {"percent_of_the_conductivity": 34.7, "part_of_the_mean_Hall_coefficient_1e-10_m3_C": 1.83}, {"percent_of_the_conductivity": 55.1, "part_of_the_mean_Hall_coefficient_1e-10_m3_C": -2.16}]}, "magnetoresistance": {"about": "The rise of the resistivity in a field, in % and to no finer than 0.001, for equal paths. It depends only on the field times the path. A mean is over fields and currents along x, y and z. These values have no lab check.", "transverse_mean": {"r²SCAN": {"100 T nm": 1.4, "1000 T nm": 35.0}, "PBEsol": {"100 T nm": 1.6, "1000 T nm": 38.0}, "LAK": {"100 T nm": 1.3, "1000 T nm": 33.0}, "HSE06": {"100 T nm": 1.4, "1000 T nm": 34.0}, "r²SCAN with spin–orbit coupling": {"100 T nm": 1.4, "1000 T nm": 35.0}}, "longitudinal_mean": {"r²SCAN": {"100 T nm": 0.69, "1000 T nm": 14.0}, "PBEsol": {"100 T nm": 0.74, "1000 T nm": 14.0}, "LAK": {"100 T nm": 0.59, "1000 T nm": 13.0}, "HSE06": {"100 T nm": 0.66, "1000 T nm": 13.0}, "r²SCAN with spin–orbit coupling": {"100 T nm": 0.65, "1000 T nm": 14.0}}, "in_r²SCAN_at_100_T_nm": {"field along x": {"current along x": 0.81, "current along y": 1.6, "current along z": 1.1}, "field along y": {"current along x": 1.6, "current along y": 0.81, "current along z": 1.1}, "field along z": {"current along x": 1.7, "current along y": 1.7, "current along z": 0.44}}}, "Fermi_surface": {"r²SCAN": {"rho_lambda_1e-16_ohm_m2": {"along a": 13.2, "along c": 22.3, "mean": 15.3}, "mean_speed_1e5_m_s": 7.31, "ballistic_conductance_1e15_S_m2": {"(001)": 0.348, "(100)": 0.527, "(110)": 0.539, "(101)": 0.513, "(111)": 0.531}}, "PBEsol": {"rho_lambda_1e-16_ohm_m2": {"along a": 12.7, "along c": 22.5, "mean": 14.9}, "mean_speed_1e5_m_s": 7.05, "ballistic_conductance_1e15_S_m2": {"(001)": 0.35, "(100)": 0.545, "(110)": 0.558, "(101)": 0.531, "(111)": 0.549}}, "LAK": {"rho_lambda_1e-16_ohm_m2": {"along a": 13.6, "along c": 22.3, "mean": 15.6}, "mean_speed_1e5_m_s": 7.26, "ballistic_conductance_1e15_S_m2": {"(001)": 0.344, "(100)": 0.513, "(110)": 0.527, "(101)": 0.5, "(111)": 0.52}}, "HSE06": {"rho_lambda_1e-16_ohm_m2": {"along a": 13.1, "along c": 23.0, "mean": 15.3}, "mean_speed_1e5_m_s": 8.4, "ballistic_conductance_1e15_S_m2": {"(001)": 0.341, "(100)": 0.527, "(110)": 0.544, "(101)": 0.513, "(111)": 0.535}}, "r²SCAN with spin–orbit coupling": {"rho_lambda_1e-16_ohm_m2": {"along a": 13.3, "along c": 22.3, "mean": 15.3}, "mean_speed_1e5_m_s": 7.29, "ballistic_conductance_1e15_S_m2": {"(001)": 0.347, "(100)": 0.526, "(110)": 0.536, "(101)": 0.512, "(111)": 0.528}}}, "at_0_K": {"Hall_coefficient_1e-10_m3_C": {"r²SCAN": {"equal_mean_free_paths": {"field along a": 0.394, "field along c": 2.06, "mean": 0.949}, "equal_relaxation_times": {"field along a": 2.13, "field along c": 2.46, "mean": 2.24}}}, "largest_change_of_a_component_with_finer_meshes_and_sheets_in_r²SCAN": {"equal_mean_free_paths": {"1e-10_m3_C": 0.002, "percent_of_the_largest_component": 0.1}, "equal_relaxation_times": {"1e-10_m3_C": 0.001, "percent_of_the_largest_component": 0.0}}}, "copper_calculated_likewise": {"Hall_coefficient_at_295_K_1e-10_m3_C": {"with_the_phonons'_scattering": {"r²SCAN": -0.399, "PBEsol": -0.389, "RPBE": -0.477}, "equal_mean_free_paths": {"r²SCAN": -0.357, "PBEsol": -0.358, "LAK": -0.35, "HSE06": -0.375}, "equal_relaxation_times": {"r²SCAN": -0.452, "PBEsol": -0.453, "LAK": -0.444, "HSE06": -0.472}}, "transverse_magnetoresistance_at_100_T_nm_percent": {"r²SCAN": 0.027, "PBEsol": 0.027, "LAK": 0.027, "HSE06": 0.028}}, "structure_in_r²SCAN": {"conventional_cell": {"lengths_A": [4.173, 4.173, 9.774], "angles_deg": [90.0, 90.0, 90.0]}, "primitive_vectors_A": [[-2.0865, 2.0865, 4.887], [2.0865, -2.0865, 4.887], [2.0865, 2.0865, -4.887]], "fractional_sites": [["Sr", 0.0001, 0.0001, 0.0], ["Ni", 0.3544, 0.3544, 0.0], ["Si", 0.5968, 0.5968, 0.0], ["Si", 0.7492, 0.2492, 0.5], ["Si", 0.2492, 0.7492, 0.5]]}, "notes_on_the_results": {"doubts": ["In r²SCAN its bands' parts of the mean Hall coefficient for equal paths nearly cancel, so unequal scattering could change even its sign."]}, "run_times": ["r²SCAN relaxation of the crystal, with a search for lower electronic states, in our DFT code (5 atoms): 384 s on 32 vCPUs (Intel Xeon).", "r²SCAN Fermi sheets at 295 K, with their orbits in a magnetic field, in our DFT code (5 atoms): 104 s on 16 vCPUs (AMD EPYC 9R45).", "r²SCAN Fermi sheets at 0 K, with their orbits in a magnetic field, in our DFT code, 2 runs (5 atoms): 22 to 88 s each on 16 vCPUs (AMD EPYC, AMD EPYC 9755).", "PBEsol Fermi sheets at 295 K, with their orbits in a magnetic field, in our DFT code (5 atoms): 96 s on 16 vCPUs (AMD EPYC).", "LAK Fermi sheets at 295 K, with their orbits in a magnetic field, in our DFT code (5 atoms): 196 s on 16 vCPUs (AMD EPYC 9755).", "HSE06 Fermi sheets at 295 K, with their orbits in a magnetic field, in our DFT code (5 atoms): 100 s on 16 vCPUs (AMD EPYC).", "r²SCAN with spin–orbit coupling Fermi sheets at 295 K, with their orbits in a magnetic field, in our DFT code (5 atoms): 300 s on 16 vCPUs (AMD EPYC 9755)."]}